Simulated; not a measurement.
{"film": "amorphous InGaZnO₄ of low density (5.24 g/cm³)", "defect": "a doubly ionised oxygen vacancy", "series": "Oxygen vacancies in whole cells of amorphous In–Ga–Zn oxides, from film to film", "method": "Plane-wave PAW DFT in our DFT code, at the one k-point (¼, ¼, ¼) and at the film's own fixed lattice. r²SCAN found the structures, with the middle of a smooth cutoff at 330 eV in the searches and then at 540 eV. HSE06, DD-PBE0 and HISS are single points at those structures, at 510 eV. DD-PBE0 has 1/ε∞ = 0.307 of exact exchange, by the film's calculated ε∞, and HISS is a double range-separated hybrid. An even number of electrons was relaxed without spin, and then tested for a lower magnetic state in r²SCAN, but not in the hybrids. \"HSE06, relaxed\" has each structure converged again in HSE06. The search alone was at the k-point (½, ½, ½). A site is named by the metals about its O in the perfect film. A vacancy's site is the O's place that is left over when all O are matched to those by the least movement. The vacancy was relaxed at every O, and again with each near O halfway into it. Further starts came from a learned potential, which relaxed nine hard shakes at every O, and annealed the 16 lowest sites for 16 ps at up to 900 K. The neutral vacancy was relaxed at every O and about the lowest ionised forms, with metals drawn together, but had no anneal of its own, which may raise the level. A neutral form counts only if it keeps its electrons, though one that gives them to the conduction band may lie lower. A minimum or a hop wasn't kept if its atoms that move over 0.5 Å (16 or more, for a neutral form) form a chain across the cell, and so join their own images. A glass can relax for good when it's disturbed. So at low or limiting minima the defect was undone and the film relaxed, and any gain of over 0.05 eV was added back there, and at each minimum that is nearer to that film than to the first. That test can miss a gain, so a low site may still owe some of its depth to one. It can also find a gain that a form hadn't taken, which puts that form too high. A vacancy's O was put back in its own place and in other holes, 24 of them for the lowest sites. A minimum's chain across the cell was counted from the first film. But once the search had ended, up to two refused minima of charge +2 were tested further, if they lay over 0.05 eV under the lowest and had no chain as counted from a film that had relaxed for good. Each was kept if it stayed that low after more tests for a gain, and also after allowing for its change against plain vacancies in a cell four times as large. A gain that those tests found was also added back at any kept minimum that is nearer to its film than to every earlier one. The table's energies are r²SCAN single points at 540 eV on the search's structures. An O's lowest minimum may also be one that the search for hops came upon, and the low sites were searched hardest. The cell's lowest were relaxed again at 540 eV. A linear fit of ours, of the hybrids' energies to interatomic distances, then picked any further minima of charge +2 that a hybrid might put under the lowest, and up to three of those were converged too. One was passed over if it lay in another relaxed film, or if its own or a neighbour's undoing showed a gain in r²SCAN, or by that fit one of over half its depth in a hybrid. No value is the fit's. A formation energy has the Fermi level at the same method's conduction edge, with the atoms at rest, counts O from ½O₂ and H from ½H₂, and has Kumagai and Oba's correction for a charge's images, as the mean over the cell's converged structures at that charge. The level is the Fermi level at which the lowest forms that were found at the two charges tie, wherever they lie in the cell. It's counted from that edge, so one in the gap is negative. Lengths, charges and harmonic wavenumbers are r²SCAN's. In, Ga and Zn count as bonded to O within 2.65, 2.35 and 2.5 Å, and to H within 2.45, 2.2 and 2.25. A bond to O is broken or made if it passes that by 0.15 Å on both sides.", "film's_making": "The film is modelled by 8 cubic, periodic and stoichiometric cells of 168 atoms, with no surface and no hydrogen of their own. A learned potential cooled each from a melt, at 10 K/ps from 1,900 to 700 K, in a swollen box that it then released, which left it less dense, with wider voids. r²SCAN relaxed the cells to zero pressure, though a cube keeps a shear stress of about 1 GPa, and aged them: it put a vacancy (neutral, and +2) or a proton at each O, or a hydride beside each metal atom, relaxed, undid that and relaxed again, and kept any form that was over 0.04 eV lower with no O–O or metal–metal bond. A wider search can still find lower ones. A sputtered or ALD film isn't made so, and its structure may differ.", "known_errors": "In six cells of different compositions, r²SCAN's search for the ionised vacancy went on with more starts at every O, about 65% more hops and a longer anneal at 1,000 K, which lowered the lowest site in two, by 0.05 and 0.15 eV (2 and 10% of the long-range barrier). None of those cells was of lowered density. A minimum that is nearer to several relaxed films than to the first takes the greatest of their gains, which may be too much. At the search's own sites every method takes r²SCAN's gain, which the lowest has in about a third of the cells. Some of a site's depth in a hybrid may be a gain of the film's that r²SCAN lacks. The remaining tests were of defects at single sites in such films. Forms in five compositions were relaxed again in cells eight times as large, in r²SCAN at the lower cutoff and with no new search. Some bare vacancies then gave their electrons to the band, and fell by 0.4 to 1.5 eV (30% of r²SCAN's gap or more), so the small cell can hold forms that a film wouldn't. They were all three neutral ones whose filled level lay within 0.3 eV of the conduction edge, three of 13 from there to 0.7, and seven of nine at +1 within 0.6, but none of 13 deeper forms. With electrons kept at the defect, 39 levels moved by 0.05 eV (root mean square; 4% of that gap), and 81 formation energies by 0.06, but 20 others, in which more than five atoms move over 0.5 Å, by 0.18 (15%). At the same structures, 16 r²SCAN levels differed in VASP by 0.04 eV, and 40 formation energies by 0.07 (root mean squares; 3 and 5% of the gap). From each method's conduction edge, 29 levels lay on average 0.57 eV higher in r²SCAN than in the RPA with G₀W₀'s edge, and 0.40 higher in HSE06 (19 and 14% of G₀W₀'s gap). DD-PBE0's and HISS's differed from the RPA's by 2 and 5% of it (root mean squares), though their gaps are 17% wider.", "lab_check": "We found no measured thermodynamic level or formation energy of this defect in an amorphous film, so those and their trends with composition are unchecked. In crystalline ZnO, each method makes the vacancy deep, with no stable +1 charge, as is observed. Its filled level's depth there was 32% (1.0 eV) less than its absorption peak's energy in HSE06, which misses our bar of 0.8 eV, and 9 to 11% less in DD-PBE0 and HISS. With no bar set, 53 neutral vacancies' filled levels in amorphous InGaZnO₄ were compared with the mean optical depths of states in two sorts of transistor, which were put down to vacancies only by comparison with DFT. On average HSE06's were 17 and 31% too shallow, DD-PBE0's 36 and 13% too deep, and HISS's within 15%. HSE06's gap of amorphous InGaZnO₄ is 21% under measured ones, and DD-PBE0's and HISS's are 8 to 9% over.", "cell": {"name": "cell 2", "atoms": "In24 Ga24 Zn24 O96", "side_Å": 13.11, "film's_density_g/cm³": 5.24, "defects_per_cm³": "4e+20"}, "table_in_r²SCAN": {"columns": "the O that was taken out and its metals; after a plain relaxation, the O whose place is vacant, the furthest move of an atom in Å and the energy; and the energy of the lowest minimum that was found with the first O's place vacant. Energies are in eV, over the table's lowest.", "rows": ["72 In2GaZn 72 0.6 2.40 1.80", "73 In2Zn 73 0.8 1.46 1.46", "74 Ga2Zn 74 1.1 1.89 1.89", "75 InGa2Zn 121 2.4 0.44 none", "76 In2Zn 76 0.9 1.76 1.44", "77 In2Zn2 80 2.7 1.12 2.20", "78 In2Zn 78 0.6 1.99 1.99", "79 InGaZn2 79 0.9 2.75 2.64", "80 In3Zn 80 0.7 1.12 0.86", "81 In2Zn2 81 0.5 1.80 1.64", "82 InGa2Zn 82 1.4 1.28 1.28", "83 In2Ga2 83 0.5 4.55 4.55", "84 InGaZn 84 1.0 0.67 0.55", "85 In2Zn2 85 0.7 1.77 1.77", "86 Ga2Zn 86 1.0 1.97 1.61", "87 In2Zn 87 0.8 1.53 0.31", "88 Ga2Zn 88 1.2 1.68 1.68", "89 InGaZn2 89 1.1 1.52 1.48", "90 In2GaZn 90 1.3 1.69 1.32", "91 In2Zn2 91 1.3 0.62 0.48", "92 InZn3 123 2.7 0.73 2.13", "93 Ga3 165 1.9 1.06 0.87", "94 Ga2Zn 94 0.5 3.13 3.13", "95 In2Ga 95 0.9 2.38 2.38", "96 InGaZn2 96 1.2 1.26 1.26", "97 Ga2Zn 97 1.1 2.69 1.59", "98 InGaZn 98 1.1 3.10 3.10", "99 In2Ga 127 1.8 2.20 none", "100 GaZn2 100 0.9 1.88 0.82", "101 InGa2Zn 101 1.0 3.50 2.22", "102 Ga2Zn 102 1.1 2.32 1.07", "103 In2Zn2 103 0.7 1.56 0.97", "104 In3Zn 104 2.1 1.11 1.11", "105 Ga2Zn 105 1.7 2.78 1.69", "106 InGa2 106 1.0 2.35 2.35", "107 In4 107 0.8 2.21 1.88", "108 In2Ga 108 0.9 2.00 1.82", "109 Ga3 129 2.6 0.87 none", "110 In3Ga 121 2.1 0.44 1.81", "111 InZn2 111 0.5 2.21 2.19", "112 In2Zn2 112 0.9 1.26 1.26", "113 In2GaZn 113 1.0 2.33 2.33", "114 In2Zn 114 1.0 1.86 0.60", "115 Ga2Zn 115 1.1 2.57 2.57", "116 InGaZn 116 0.9 3.30 2.48", "117 In2Zn2 117 0.6 2.41 1.23", "118 InGaZn 91 1.6 0.62 0.79", "119 Ga2Zn 119 0.7 1.90 1.90", "120 In2Zn2 120 0.8 2.63 2.30", "121 InGaZn 121 0.7 0.44 0.44", "122 Ga2Zn 113 2.4 2.33 2.40", "123 In3 123 1.0 0.42 0.00", "124 InGaZn 124 1.2 0.81 0.81", "125 In3Zn 123 1.4 0.73 0.54", "126 InGaZn 126 1.4 1.81 1.81", "127 In4 127 0.4 1.48 0.69", "128 In2Zn2 128 0.7 1.88 1.13", "129 Ga2Zn 129 0.7 0.87 0.75", "130 In2Ga 130 1.1 1.66 1.66", "131 In2GaZn 131 1.1 2.73 2.56", "132 Ga2Zn 132 1.0 0.57 0.57", "133 Ga2Zn 133 1.1 2.14 1.75", "134 InGaZn 134 0.9 0.71 0.69", "135 Ga2Zn2 135 0.9 1.97 1.97", "136 In4 136 1.4 0.95 0.53", "137 InGa2 129 1.5 0.85 0.89", "138 In2Ga 138 1.0 1.96 1.26", "139 InGaZn 139 0.7 3.00 2.74", "140 In2GaZn 140 1.2 1.48 1.40", "141 InGaZn2 141 1.2 0.50 0.50", "142 InZn3 142 0.7 2.92 2.92", "143 InGaZn2 143 0.9 2.10 2.10", "144 In2Zn 144 1.1 0.88 0.88", "145 In2Ga 145 0.9 2.75 2.75", "146 In4 146 0.9 1.17 1.12", "147 In2Ga 146 2.8 1.17 none", "148 InGaZn 148 0.7 1.74 1.74", "149 InGa2 93 1.9 1.10 0.67", "150 InGa2 150 1.1 2.69 2.69", "151 In2GaZn 151 0.8 1.54 1.29", "152 Ga2Zn 152 0.6 1.54 0.99", "153 Ga2Zn 153 1.3 1.97 1.97", "154 InGaZn 91 1.4 0.62 0.90", "155 GaZn2 155 1.2 1.86 1.86", "156 GaZn2 156 1.2 1.60 1.56", "157 In2GaZn 157 1.0 1.36 1.23", "158 GaZn2 158 1.2 2.03 2.03", "159 InGa2 159 1.0 2.29 1.47", "160 Ga2Zn 160 1.0 0.98 0.98", "161 InGaZn2 152 1.7 1.52 none", "162 Ga2Zn 162 1.4 3.16 3.16", "163 In2Zn 163 0.6 2.26 2.25", "164 In2Zn2 164 0.6 2.13 2.13", "165 InGa2Zn 165 0.7 1.06 0.96", "166 InGaZn2 166 1.9 2.10 2.08", "167 InGaZn2 167 1.5 2.56 2.56"], "after_a_plain_relaxation": {"mean_eV": 1.76, "standard_deviation_eV": 0.81, "mean_by_metals_eV": {"In3Zn": "0.99 at 3 sites", "In4": "1.45 at 4 sites", "InGaZn": "1.53 at 11 sites", "InGa2Zn": "1.57 at 4 sites", "In2Zn": "1.68 at 7 sites", "In2Zn2": "1.72 at 10 sites", "InGaZn2": "1.79 at 8 sites", "GaZn2": "1.84 at 4 sites", "InGa2": "1.85 at 5 sites", "In2GaZn": "1.93 at 7 sites", "In2Ga": "2.02 at 7 sites", "Ga2Zn": "2.03 at 17 sites"}}}, "cell's_gap_eV": {"r²SCAN": 1.27, "HSE06": 2.42, "DD-PBE0": 3.67, "HISS": 3.29, "HSE06, relaxed": 2.49}, "lowest_at_charge_+2": [{"site": "O 123 (In3)", "its_metals_in_the_perfect_film_(and_how_many_O_each_has)": "In at 2.13 Å (5 O), In at 2.15 Å (6 O), In at 2.16 Å (6 O)", "film's_change": {"furthest_move": "O by 1.48 Å", "move_over_0.5_Å": "8 O, 3 Ga and 5 Zn", "bonds_broken": "2 Ga–O and 6 Zn–O", "bonds_made": "1 In–O, 4 Ga–O and 5 Zn–O"}, "atoms_within_3.5_Å_xyz": "O 0.01 -1.72 -0.32; O 1.29 -0.34 1.55; Ga 1.76 -1.30 0.05; In -0.63 -1.11 1.85; In -1.67 1.70 0.21; In -1.21 -1.21 -1.96; O -2.30 0.03 1.29; O -0.43 2.36 -1.31; O -2.62 0.34 -1.49; O 0.36 -0.33 -3.03; O 2.73 -0.88 -1.46; In 0.80 1.71 -2.82", "formation_energy_eV": {"r²SCAN": 2.08, "HSE06": 2.18, "DD-PBE0": 3.31, "HISS": 3.23, "HSE06, relaxed": 2.27}}, {"site": "O 123 (In3)", "its_metals_in_the_perfect_film_(and_how_many_O_each_has)": "In at 2.13 Å (5 O), In at 2.15 Å (6 O), In at 2.16 Å (6 O)", "film's_change": {"furthest_move": "O by 1.49 Å", "move_over_0.5_Å": "8 O, 3 Ga and 3 Zn", "bonds_broken": "2 Ga–O and 5 Zn–O", "bonds_made": "1 In–O, 4 Ga–O and 4 Zn–O"}, "atoms_within_3.5_Å_xyz": "O 0.02 -1.72 -0.32; O 1.30 -0.35 1.55; Ga 1.77 -1.31 0.04; In -0.62 -1.12 1.85; In -1.64 1.69 0.18; In -1.20 -1.23 -1.97; O -2.27 0.05 1.30; O -0.42 2.38 -1.33; O -2.59 0.33 -1.47; O 0.37 -0.33 -3.03; O 2.74 -0.88 -1.47; In 0.82 1.70 -2.83", "formation_energy_eV": {"r²SCAN": 2.11, "HSE06": 2.23, "DD-PBE0": 3.36, "HISS": 3.26, "HSE06, relaxed": 2.31}}, {"site": "O 123 (In3)", "its_metals_in_the_perfect_film_(and_how_many_O_each_has)": "In at 2.13 Å (5 O), In at 2.15 Å (6 O), In at 2.16 Å (6 O)", "film's_change": {"furthest_move": "O by 1.49 Å", "move_over_0.5_Å": "8 O, 3 Ga and 4 Zn", "bonds_broken": "3 Ga–O and 5 Zn–O", "bonds_made": "1 In–O, 5 Ga–O and 5 Zn–O"}, "atoms_within_3.5_Å_xyz": "O 0.00 -1.74 -0.32; O 1.30 -0.39 1.55; Ga 1.76 -1.33 0.04; In -0.64 -1.13 1.84; In -1.67 1.69 0.20; In -1.21 -1.23 -1.96; O -2.30 0.03 1.28; O -0.43 2.36 -1.31; O -2.61 0.33 -1.50; O 0.36 -0.34 -3.03; O 2.73 -0.90 -1.48; In 0.80 1.70 -2.82", "formation_energy_eV": {"r²SCAN": 2.12, "HSE06": 2.2, "DD-PBE0": 3.31, "HISS": 3.18, "HSE06, relaxed": 2.29}}], "lowest_at_charge_0,_from_216_starts": [{"site": "O 123 (In3)", "trapped_electrons": {"of_the_highest_filled_level": "In with 2 O has 36% (and gains 1.01 e), In with 4 O has 5% (and gains 0.13 e)", "closest_of_those_metals": "In–In at 2.94 Å, against 3.91 in the perfect film"}, "film's_change": {"furthest_move": "In by 2.35 Å", "move_over_0.5_Å": "2 In, 13 O, 6 Zn and 3 Ga", "bonds_broken": "4 In–O, 2 Ga–O and 7 Zn–O", "bonds_made": "4 In–O, 4 Ga–O and 5 Zn–O"}, "atoms_within_3.5_Å_xyz": "O -0.02 -1.73 -0.35; O 1.27 -0.35 1.53; In -0.74 -0.95 1.75; Ga 1.74 -1.31 0.04; In -1.20 -1.19 -1.99; O -2.59 -0.25 1.28; O -0.38 2.54 -1.39; O 0.34 -0.28 -3.06; In 0.43 3.03 0.49; O 2.70 -0.90 -1.48; O -2.67 0.33 -1.76", "formation_energy_eV": {"r²SCAN": 2.45, "HSE06": 2.03, "DD-PBE0": 2.19, "HISS": 2.5, "HSE06, relaxed": 2.03}}, {"site": "O 163 (In2Zn)", "trapped_electrons": {"of_the_highest_filled_level": "In with 4 O has 28% (and gains 0.86 e), Zn with 3 O has 14% (and gains 0.25 e)", "closest_of_those_metals": "In–Zn at 2.70 Å, against 3.22 in the perfect film"}, "film's_change": {"furthest_move": "O by 0.43 Å"}, "atoms_within_3.5_Å_xyz": "In -1.20 -0.64 -1.03; Zn -0.70 1.75 0.12; In 1.57 -1.89 -0.12; Zn 1.54 1.07 1.86; O -0.20 1.83 1.99; O 2.38 -0.51 1.21; O 0.41 -2.08 -1.97; O 0.65 2.89 -0.78; O 0.54 -2.87 1.48; O -3.31 -0.30 -0.23; O -1.69 -2.90 -0.44", "formation_energy_eV": {"r²SCAN": 2.81, "HSE06": 2.53, "DD-PBE0": 2.59, "HISS": 2.78, "HSE06, relaxed": 2.54}}], "level_(+2/0)_from_the_conduction_edge_eV": {"r²SCAN": 0.18, "HSE06": -0.08, "DD-PBE0": -0.56, "HISS": -0.34, "HSE06, relaxed": -0.12}, "methods_agree_on_its_sign": false, "notes": ["The defect was undone at 57 minima of charge +2, and gains of up to 0.17 eV were added back at 9 of all 531."], "run_times": ["rough r²SCAN relaxations of a search, in our DFT code, 116 runs (167 atoms): 68 to 3,393 s each on 4 vCPUs (AMD EPYC, Intel Xeon).", "relaxations with a learned potential, and not DFT, 2 runs (167 atoms): 91 to 103 s each on one shared H100.", "anneals by molecular dynamics, and relaxations with a learned potential, and not DFT, 2 runs (167 atoms): 216 to 269 s each on one shared H100.", "r²SCAN single points at the search's sites, with the search for lower states, in our DFT code, 6 runs (167 atoms): 2,558 to 5,394 s each on 8 vCPUs (AMD EPYC, Intel Xeon).", "r²SCAN relaxation and single point, in our DFT code, 8 runs (167 to 168 atoms): 180 to 525 s each on 8 vCPUs (AMD EPYC, Intel Xeon).", "single points in HSE06, DD-PBE0, HISS, with the search for lower states, in our DFT code, 23 runs (167 atoms): 39 to 89 s each on one H100.", "HSE06 relaxation and single point, in our DFT code, 7 runs (167 atoms): 26 to 42 s each on one H100.", "single points in HSE06, DD-PBE0, HISS, with the search for lower states, in our DFT code (168 atoms): 43 s on one H200.", "HSE06 relaxation and single point, in our DFT code (168 atoms): 28 s on one H200.", "rough r²SCAN relaxations of a search, in our DFT code (168 atoms): 63 s on 8 vCPUs (AMD EPYC).", "single points in r²SCAN, HSE06, DD-PBE0, HISS, with the search for lower states, in our DFT code (168 atoms): 124 s on one H200.", "single points in HSE06, with the search for lower states, in our DFT code (168 atoms): 39 s on one H200.", "the whole cell's rough r²SCAN force constants, by finite differences, in our DFT code, 21 runs (167 atoms): 132 to 181 s each on one H100.", "r²SCAN saddle search and single point, in our DFT code, 16 runs (167 atoms): 195 to 703 s each on 8 vCPUs (AMD EPYC, Intel Xeon).", "HSE06 saddle search and single point, in our DFT code, 16 runs (167 atoms): 30 to 59 s each on one H100.", "the molecule O₂ in each method, in our DFT code (2 atoms): 46 s on one H200."]}